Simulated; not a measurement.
{"material": "amorphous SiO₂/largely crystalline HfO₂ with an oxide layer of 75% Sc and 25% Ba", "family": "dipole layers between amorphous silica and largely crystalline hafnia", "design": {"dopant": "Ba", "codopant": "Sc", "share": 75}, "added_cations_1e14_per_cm2": {"Ba": 1.81, "Sc": 5.44}, "method": "Learned potentials made this structure. NEP89 quenched the two films, and PET-MAD relaxed them, and then, with every mass set to 25 u, melted the middle of the stack at 5000 K, held it at 3200 K for 4.5 ps, cooled it to 1400 K in 9 ps and then to 100 K, and relaxed it. r²SCAN at 500 eV (PAW, Γ point, dipole correction) then relaxed it for up to 12 steps, towards 0.12 eV/Å. Atoms tagged 0 stayed where the potentials put them, and those tagged 2 moved as one body. The undoped stacks' and crystalline oxides' values were calculated beforehand in the DFT code, with the same PAW files. A threshold shift is the vacuum step of a blank, which is the same stack with a layer of HfO₂, less this stack's.", "check_against_measurements": "This method missed its check: for six elements, differences between mean shifts were 0.32 V off, where 0.25 was allowed and predicting no change gives 0.44. That supports a large change's direction, and not its size. The other quantities are unchecked. No measured shift was compared for Ba. Measured with Sc alone, in other stacks: −0.05 V for a whole film of its oxide, with fixed charge taken out (Adachi et al., ECS Transactions 11(4), 157, 2007).", "limits": "There is no silicon channel, gate metal or fixed charge, and the layer was put at the interface by hand. The potentials have no explicit long-range electrostatics. PET-MAD's energies favour large dipoles more than r²SCAN's do, so it probably exaggerates differences between layers. The slab's free faces can set its gap. The melt's height is fixed by an assumed volume for each oxide, which the added thickness mostly repeats.", "note": "This is one small glass. Its step scatters from glass to glass by 0.6 to 1.2 V, depending on the layer, so only the mean of many is a prediction. A state's shares are as the DFT code divides it among the atoms, and another division would give other shares.", "zero_of_the_shifts": "The blank only adds HfO₂ to HfO₂, which should shift nothing, yet its vacuum step lies 0.26 ± 0.05 V from that of the stack with no layer, for an unknown cause. So the zero of these shifts is unsure by about that much, and those from the blank were mostly more negative than the measured ones.", "threshold_shift_of_all_cells_V": {"mean": -0.555, "standard_error": 0.081, "cells": 128, "mean_from_the_stack_with_no_layer": -0.291}, "r2SCAN": {"vacuum_step_hafnia_less_silica_eV": -0.305, "slab_gap_eV": 4.271, "highest_filled_state_shares": {"O": 0.93, "Si": 0.0, "Hf": 0.02, "Sc": 0.03, "Ba": 0.02}, "lowest_empty_state_shares": {"O": 0.4, "Si": 0.01, "Hf": 0.48, "Sc": 0.1, "Ba": 0.01}, "threshold_shift_V": -0.149, "largest_force_left_eV_per_angstrom": 0.162, "dopants": {"Ba": {"effective_coordination_number": 5.34, "oxygen_bond_angstrom": 2.676, "share_of_its_oxygens_on_Si": 0.45, "share_of_its_oxygens_on_Hf": 0.45}, "Sc": {"effective_coordination_number": 4.24, "oxygen_bond_angstrom": 2.031, "share_of_its_oxygens_on_Si": 0.42, "share_of_its_oxygens_on_Hf": 0.42}}, "Si_O_Si_bridges": 45, "oxygens_on_one_Si": 7, "O_O_bonds": 0}, "structure_from_the_learned_potentials": {"cell_angstrom": [10.5, 10.5, 29.0], "elements": "O O Si Si Si O O O Si O O Si O O Si O Si O Si Si O O O O O Si O Si O O O O Si O Si Si O O Si O O O O Si O O O O O O Si O O Si O O O O O O Si O Si O Si Si O O O Si Si O O O O O O O Hf O O Hf O Hf O Hf Hf O Hf O Hf Hf O O Hf O O O Hf O O O O O O Hf O O Hf O O Hf O O Hf O Hf O Hf O Hf Hf Hf O Hf O Hf O O O Hf O O O O O O O O O Hf O O Hf O O O O O O Sc Sc Sc Ba O O O O Sc Sc O Ba Sc", "tags": "1110001110011001101110100001111000000010001001111010111100111110101110002211112111212211122112112221222112211121111121111221221112121211221111121111111111111111111", "positions_angstrom": [[6.843, 8.955, 10.306], [0.431, 2.501, 9.946], [1.707, 7.281, 10.792], [5.177, 0.056, 6.88], [10.236, 8.836, 7.266], [8.065, 0.122, 8.579], [5.064, 2.564, 9.342], [1.31, 0.09, 10.325], [9.97, 3.235, 11.046], [1.141, 4.42, 7.66], [4.697, 5.555, 5.7], [4.692, 1.574, 10.629], [0.75, 0.249, 13.951], [2.021, 5.082, 5.295], [1.091, 3.98, 6.093], [0.548, 8.326, 11.204], [6.535, 7.881, 11.491], [6.965, 6.523, 6.843], [10.495, 9.65, 10.354], [4.678, 4.115, 9.299], [1.264, 6.305, 9.588], [5.476, 10.496, 8.443], [8.553, 6.682, 9.304], [4.266, 1.364, 6.481], [8.49, 2.088, 6.85], [3.159, 6.142, 5.825], [2.283, 10.496, 5.51], [6.736, 10.413, 9.54], [3.007, 8.136, 10.388], [3.01, 2.007, 10.475], [4.871, 4.741, 10.802], [9.384, 10.019, 6.47], [2.674, 8.983, 6.023], [4.204, 9.258, 6.601], [2.622, 1.268, 6.493], [8.585, 3.684, 6.507], [8.774, 4.814, 7.687], [2.877, 6.382, 7.412], [1.76, 1.471, 9.63], [6.706, 0.15, 6.274], [2.934, 7.616, 5.141], [1.292, 8.655, 6.855], [2.951, 9.252, 12.838], [8.154, 0.487, 7.001], [1.854, 2.555, 5.915], [9.333, 10.289, 11.21], [3.118, 4.451, 9.122], [7.294, 7.978, 12.946], [8.839, 4.318, 10.513], [9.471, 7.399, 7.073], [4.475, 4.134, 12.244], [7.084, 4.106, 5.916], [9.195, 6.396, 12.067], [1.6, 4.963, 12.81], [9.211, 2.375, 12.224], [6.862, 6.353, 11.034], [10.009, 3.853, 5.66], [5.543, 4.683, 8.063], [5.005, 8.091, 11.939], [0.388, 4.176, 12.054], [8.389, 5.886, 10.707], [5.118, 4.92, 13.452], [3.781, 9.082, 11.484], [2.164, 1.002, 8.053], [8.771, 7.386, 13.345], [2.068, 5.464, 8.476], [4.938, 2.508, 12.079], [4.278, 10.483, 10.934], [6.421, 1.056, 10.677], [8.352, 6.4, 7.706], [6.032, 5.204, 6.59], [10.206, 9.215, 8.847], [9.397, 3.274, 22.214], [1.891, 10.135, 21.595], [7.218, 4.01, 16.846], [7.63, 3.922, 13.86], [9.952, 5.178, 20.192], [2.385, 4.4, 19.505], [3.334, 8.535, 22.044], [6.298, 6.332, 15.686], [7.587, 3.838, 19.968], [8.045, 10.096, 18.354], [9.976, 8.618, 23.859], [5.945, 3.692, 21.062], [1.922, 1.54, 23.52], [3.103, 1.498, 21.857], [6.942, 2.718, 18.282], [5.001, 5.657, 21.005], [5.992, 4.312, 15.278], [4.151, 3.317, 22.01], [8.709, 1.356, 22.009], [0.462, 10.403, 19.944], [2.188, 6.199, 17.373], [6.833, 4.691, 22.754], [5.944, 0.068, 20.956], [7.655, 0.669, 13.929], [9.788, 6.968, 21.973], [7.235, 7.681, 23.785], [5.959, 6.555, 22.834], [4.574, 6.714, 18.27], [9.902, 10.11, 21.719], [1.527, 3.49, 21.72], [2.003, 8.586, 23.674], [6.677, 1.996, 21.858], [8.116, 1.304, 17.126], [0.648, 6.861, 23.434], [1.745, 6.75, 21.735], [7.378, 0.994, 19.65], [5.827, 7.339, 19.77], [1.937, 1.452, 19.76], [1.914, 4.966, 23.743], [3.531, 1.094, 18.245], [3.126, 9.725, 17.878], [2.88, 4.007, 12.629], [10.468, 1.749, 16.857], [4.441, 1.184, 20.12], [8.742, 5.178, 21.975], [7.566, 6.868, 18.614], [0.596, 3.459, 19.817], [4.22, 4.238, 16.299], [9.63, 7.051, 19.344], [3.046, 5.111, 22.035], [0.534, 3.323, 23.414], [9.825, 6.785, 17.362], [8.404, 8.478, 22.38], [9.918, 1.358, 23.702], [2.652, 7.918, 18.419], [0.975, 5.094, 14.295], [0.874, 8.246, 19.293], [7.402, 10.271, 22.378], [3.789, 4.866, 18.091], [9.938, 5.149, 23.755], [10.164, 0.055, 18.082], [5.419, 8.326, 21.597], [7.448, 6.831, 21.261], [3.54, 8.041, 20.136], [3.964, 6.702, 23.095], [4.33, 10.459, 22.282], [10.372, 3.278, 17.996], [8.943, 8.913, 19.832], [7.848, 7.06, 16.589], [6.229, 9.266, 19.318], [5.151, 3.652, 19.051], [0.71, 10.208, 23.308], [2.034, 1.687, 16.944], [10.093, 2.544, 15.097], [5.743, 2.33, 14.669], [4.832, 10.186, 15.17], [1.67, 7.91, 15.238], [7.551, 9.016, 16.664], [9.44, 0.351, 13.121], [6.381, 0.646, 15.655], [1.151, 8.899, 13.623], [4.446, 7.813, 14.685], [8.976, 6.549, 14.749], [1.934, 6.424, 12.171], [9.999, 1.674, 20.395], [5.39, 1.465, 17.465], [0.791, 6.385, 15.946], [6.937, 2.223, 13.005], [9.649, 8.713, 13.514], [3.121, 1.424, 14.433], [9.559, 3.925, 13.919]]}, "structure_after_r2SCAN": {"cell_angstrom": [10.5, 10.5, 29.0], "elements": "O O Si Si Si O O O Si O O Si O O Si O Si O Si Si O O O O O Si O Si O O O O Si O Si Si O O Si O O O O Si O O O O O O Si O O Si O O O O O O Si O Si O Si Si O O O Si Si O O O O O O O Hf O O Hf O Hf O Hf Hf O Hf O Hf Hf O O Hf O O O Hf O O O O O O Hf O O Hf O O Hf O O Hf O Hf O Hf O Hf Hf Hf O Hf O Hf O O O Hf O O O O O O O O O Hf O O Hf O O O O O O Sc Sc Sc Ba O O O O Sc Sc O Ba Sc", "tags": "1110001110011001101110100001111000000010001001111010111100111110101110002211112111212211122112112221222112211121111121111221221112121211221111121111111111111111111", "positions_angstrom": [[6.853, 8.917, 10.27], [0.428, 2.471, 9.776], [1.741, 7.248, 10.819], [5.177, 0.056, 6.88], [10.236, 8.836, 7.266], [8.065, 0.122, 8.579], [5.038, 2.51, 9.284], [1.313, 0.08, 10.343], [9.968, 3.197, 10.876], [1.141, 4.42, 7.66], [4.697, 5.555, 5.7], [4.661, 1.526, 10.582], [0.848, 0.026, 14.557], [2.021, 5.082, 5.295], [1.091, 3.98, 6.093], [0.572, 8.268, 11.123], [6.62, 7.866, 11.499], [6.965, 6.523, 6.843], [10.519, 9.6, 10.368], [4.675, 4.071, 9.261], [1.293, 6.291, 9.595], [5.476, 10.496, 8.443], [8.517, 6.7, 9.277], [4.266, 1.364, 6.481], [8.49, 2.088, 6.85], [3.159, 6.142, 5.825], [2.283, 10.496, 5.51], [6.746, 10.366, 9.516], [3.086, 8.07, 10.466], [3.005, 1.95, 10.436], [4.953, 4.711, 10.73], [9.384, 10.019, 6.47], [2.674, 8.983, 6.023], [4.204, 9.258, 6.601], [2.622, 1.268, 6.493], [8.585, 3.684, 6.507], [8.774, 4.814, 7.687], [2.877, 6.382, 7.412], [1.744, 1.435, 9.598], [6.706, 0.15, 6.274], [2.934, 7.616, 5.141], [1.292, 8.655, 6.855], [2.897, 9.121, 12.906], [8.154, 0.487, 7.001], [1.854, 2.555, 5.915], [9.399, 10.217, 11.288], [3.118, 4.434, 9.11], [7.508, 7.969, 12.872], [8.817, 4.277, 10.39], [9.471, 7.399, 7.073], [4.532, 4.076, 12.147], [7.084, 4.106, 5.916], [9.331, 6.379, 11.869], [1.638, 4.819, 12.652], [9.267, 2.275, 12.012], [6.892, 6.321, 11.053], [10.009, 3.853, 5.66], [5.543, 4.683, 8.063], [5.106, 8.103, 12.013], [0.414, 4.122, 11.854], [8.399, 5.846, 10.642], [5.103, 4.834, 13.397], [3.811, 9.021, 11.588], [2.164, 1.002, 8.053], [8.973, 7.295, 13.196], [2.068, 5.464, 8.476], [4.982, 2.468, 11.971], [4.273, 10.46, 11.066], [6.423, 1.013, 10.637], [8.352, 6.4, 7.706], [6.032, 5.204, 6.59], [10.206, 9.215, 8.847], [9.642, 2.8, 21.761], [2.136, 9.661, 21.142], [7.555, 3.665, 16.459], [7.639, 3.758, 13.468], [10.256, 4.706, 19.755], [2.748, 3.86, 19.213], [3.578, 8.061, 21.59], [6.481, 5.971, 15.458], [7.918, 3.394, 19.636], [8.321, 9.697, 17.944], [10.22, 8.144, 23.405], [6.202, 3.198, 20.671], [2.167, 1.066, 23.067], [3.348, 1.024, 21.404], [7.32, 2.339, 17.909], [5.247, 5.204, 20.518], [6.172, 3.989, 15.02], [4.396, 2.843, 21.556], [8.953, 0.881, 21.556], [0.738, 9.954, 19.506], [2.398, 5.592, 17.286], [7.077, 4.217, 22.301], [6.19, -0.375, 20.537], [7.843, 0.443, 13.627], [10.033, 6.494, 21.519], [7.479, 7.207, 23.332], [6.204, 6.081, 22.38], [4.833, 6.348, 17.791], [10.147, 9.636, 21.265], [1.771, 3.016, 21.267], [2.248, 8.112, 23.22], [6.924, 1.516, 21.472], [8.38, 0.887, 16.712], [0.893, 6.387, 22.98], [1.99, 6.276, 21.282], [7.688, 0.579, 19.264], [6.07, 6.928, 19.333], [2.23, 0.967, 19.324], [2.159, 4.491, 23.29], [3.846, 0.681, 17.827], [3.51, 9.314, 17.442], [2.926, 3.912, 12.406], [10.821, 1.208, 16.3], [4.739, 0.799, 19.71], [8.986, 4.704, 21.521], [7.817, 6.42, 18.284], [0.871, 2.974, 19.346], [4.415, 3.783, 16.049], [9.919, 6.616, 19.013], [3.29, 4.637, 21.581], [0.778, 2.849, 22.961], [10.041, 6.278, 17.044], [8.649, 8.004, 21.927], [10.162, 0.884, 23.248], [2.898, 7.511, 17.926], [1.077, 4.769, 14.156], [1.129, 7.84, 18.84], [7.646, 9.797, 21.924], [4.114, 4.441, 17.85], [10.183, 4.675, 23.302], [10.444, -0.355, 17.624], [5.663, 7.852, 21.143], [7.699, 6.382, 20.834], [3.754, 7.643, 19.666], [4.208, 6.227, 22.642], [4.574, 9.985, 21.828], [10.774, 2.801, 17.482], [9.205, 8.482, 19.385], [8.079, 6.635, 16.292], [6.505, 8.856, 18.893], [5.539, 3.214, 18.657], [0.954, 9.734, 22.854], [2.382, 1.3, 16.539], [10.058, 2.174, 14.63], [5.945, 2.04, 14.36], [5.052, 9.942, 14.821], [1.988, 7.538, 15.553], [7.786, 8.577, 16.299], [9.687, 0.359, 13.19], [6.624, 0.362, 15.328], [1.34, 8.721, 14.108], [4.721, 7.556, 14.681], [9.111, 6.238, 14.44], [1.938, 6.344, 12.176], [10.285, 1.22, 19.946], [5.727, 1.1, 17.11], [1.095, 5.816, 15.905], [7.072, 1.977, 12.651], [9.938, 8.537, 13.528], [3.436, 1.242, 14.139], [9.552, 3.782, 13.74]]}, "run_times": ["melt and quench of 2 cells with the learned potential PET-MAD, 64 runs (163 atoms): 2,089 to 5,390 s each on 4 vCPUs (AMD EPYC, Intel Xeon).", "r²SCAN relaxation, 128 runs (163 atoms): 116 to 1,160 s each on 16 vCPUs (AMD EPYC, Intel Xeon).", "HSE06 single point, 4 runs (163 atoms): 442 to 1,558 s each on 16 vCPUs (AMD EPYC, Intel Xeon)."]}